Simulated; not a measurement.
{"formula": "Cs2Am3O6", "space_group": "C2/m", "property": "magnetic ground state among collinear orders", "method": {"name": "r²SCAN", "program": "dft", "known_error": "On compounds of Ce, Yb and the actinides in our tests, it told rightly whether a magnet has a net moment or is an antiferromagnet in 29 of 41, and gave moments to 30 of 43 that have no magnetic order."}, "notes": ["The moments are spins alone, and a site's is that within a sphere whose radius is about 0.4 of its atom's shortest bond.", "A label such as Am1 counts that element's sites, in the structure's order.", "The values with spin–orbit coupling rest on a further run, with no atom moved and the spins started along c. All the others leave it out.", "The polarisation is averaged over about 0.1 eV.", "Nearly all the compounds of Am from which the hull is built are copies of like elements' compounds, so a missing competing phase is likelier than usual.", "A partly filled 5f shell has several states in r²SCAN, and a calculation can end in one that is up to 0.1 eV per atom above the lowest, with another gap and another ranking of the magnetic orders. In our tests against measurement, r²SCAN bound trivalent americium too weakly, by about 0.8 eV for each Am atom, and tetravalent by 0.4. So it can make americium divalent where it really isn't.", "The moments on americium are the spins alone, without the orbital moment, which opposes the spin and is usually as large or larger. The real moments on americium, and their order, may be quite different, or they may vanish.", "r²SCAN can give a metal moments that are too large, or that the real one lacks, and can choose the wrong order."], "caution": "Some of these results are doubtful; see the notes after them.", "structure": {"cell": {"a": 6.217, "b": 10.774, "c": 7.219, "beta": 106.59}, "sites": [["Cs", "4g", 0, 0.1668, 0], ["Am", "2c", 0, 0, 0.5], ["Am", "4h", 0, 0.3345, 0.5], ["O", "4i", 0.2763, 0, 0.3466], ["O", "8j", 0.2149, 0.1694, 0.6537]], "relaxed_in": "r²SCAN", "starting_structure": "a guess, made by putting other elements into another crystal's structure, with its cell estimated from like compounds, by learned potentials and a fit to DFT's volumes"}, "values": {"magnetic_order": "ferromagnetic", "kind_of_order_is_decided_in_this_method": false, "net_moment_μB_per_formula_unit": 17.0, "magnetisation_T": 0.86, "site_moments_μB": {"Am1": 5.19, "Am2": 5.21, "O1": -0.11, "O2": -0.1}, "spin_polarisation_at_fermi_level_percent": 100, "whole_band_gap_of_the_insulating_spin_eV": 4.54, "with_spin_orbit": {"sizes_of_spin_moments_μB": {"Am": 4.99}, "net_spin_moment_μB_per_formula_unit": 16.49}, "without_it_on_the_same_k_points": {"sizes_of_spin_moments_μB": {"Am": 5.2}, "net_spin_moment_μB_per_formula_unit": 17.0}, "list_of_orders": [{"order": "parallel spins", "energy_meV_per_magnetic_atom": 0}, {"order": "spins opposed in none of the Am2–Am2 pairs at 3.58 Å, none of the Am1–Am2 pairs at 3.58 Å, none of the Am2–Am2 pairs at 3.60 Å and all of the Am1–Am1 pairs at 7.21 Å", "energy_meV_per_magnetic_atom": 0.1}, {"order": "spins opposed in none of the Am2–Am2 pairs at 3.58 Å, half of the Am1–Am2 pairs at 3.58 Å, half of the Am2–Am2 pairs at 3.60 Å and all of the Am1–Am1 pairs at 7.21 Å", "energy_meV_per_magnetic_atom": 40}, {"order": "spins opposed in all of the Am2–Am2 pairs at 3.58 Å, half of the Am1–Am2 pairs at 3.58 Å, half of the Am2–Am2 pairs at 3.60 Å and none of the Am1–Am1 pairs at 7.21 Å", "energy_meV_per_magnetic_atom": 58}]}, "ground_state": {"method": "r²SCAN", "program": "dft", "energy_above_hull_meV_per_atom": 0}, "notes_on_the_results": {"notes": ["By their coarse meshes of k-points, the list's energies can be several meV off.", "The magnetic order is undecided, since the lowest states are too close to rank with confidence. One of them has opposed spins and no net moment, and the values are for another.", "This is the lowest state found from 15 collinear starts. The list's distances and energies, per Am, are from rougher runs with fewer k-points, on the structure relaxed from parallel spins. With the two compared states relaxed and with the full k-points, the best other state lies 0.1 meV per Am higher. The list leaves out further states, from +58 up.", "It is a half-metal, with its gap in the minority spin. r²SCAN puts the filled 5f levels of americium too high and the empty ones too low, which can close a gap, and then makes its magnetic order and spin polarisation unreliable. Such salts are usually insulators, so the real crystal may well have a gap.", "Spin–orbit coupling takes the ground state's density of states at the Fermi level from 0.33 to 0.26 per eV per atom."]}}